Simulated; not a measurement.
{"material": "amorphous SiO₂/largely crystalline HfO₂ with an oxide layer of Ga, at 3.6×10¹⁴ cations/cm²", "family": "thinner and thicker dipole layers between amorphous silica and largely crystalline hafnia", "design": {"dopant": "Ga", "codopant": null, "share": 50, "cations": 4}, "added_cations_1e14_per_cm2": {"Ga": 3.63}, "method": "Learned potentials made this structure. NEP89 quenched the two films, and PET-MAD relaxed them, and then, with every mass set to 25 u, melted the middle of the stack at 5000 K, held it at 3200 K for 4.5 ps, cooled it to 1400 K in 9 ps and then to 100 K, and relaxed it. r²SCAN at 500 eV (PAW, Γ point, dipole correction) then relaxed it for up to 12 steps, towards 0.12 eV/Å. Atoms tagged 0 stayed where the potentials put them, and those tagged 2 moved as one body. The undoped stacks' and crystalline oxides' values were calculated beforehand in the DFT code, with the same PAW files. A threshold shift is the vacuum step of a blank, which is the same stack with a layer of HfO₂, less this stack's. The blank's layer has as many cations as this one. What HSE06 adds to the blank is taken from a blank with eight. No cell was tested for whether bonds still join the silica to the hafnia.", "check_against_measurements": "At this dose the method failed its check. With La, Al and Y, mean shifts from the blank were 0.165 V off, where predicting no shift gives 0.166, though the three came out in the measured order. From the stack with no layer, which wasn't the check's zero, they were 0.05 V off. The measured values were interpolated or scaled from other doses, and the other elements and quantities are unchecked at this one. No measured shift was compared for Ga.", "limits": "There is no silicon channel, gate metal or fixed charge, and the layer was put at the interface by hand. The potentials have no explicit long-range electrostatics. PET-MAD's energies favour large dipoles more than r²SCAN's do, so it probably exaggerates differences between layers. The slab's free faces can set its gap. The melt's height is fixed by an assumed volume for each oxide, which the added thickness mostly repeats.", "note": "This is one small glass. Its step scatters from glass to glass by 0.6 to 1.2 V, depending on the layer, so only the mean of many is a prediction. A state's shares are as the DFT code divides it among the atoms, and another division would give other shares.", "zero_of_the_shifts": "The blank only adds HfO₂ to HfO₂, which should shift nothing, yet its vacuum step lies 0.21 ± 0.05 V from that of the stack with no layer, for an unknown cause. So the zero of these shifts is unsure by about that much, and those from the blank were mostly more negative than the measured ones.", "threshold_shift_of_all_cells_V": {"mean": 0.1, "standard_error": 0.074, "cells": 126, "mean_from_the_stack_with_no_layer": 0.311}, "r2SCAN": {"vacuum_step_hafnia_less_silica_eV": -1.483, "slab_gap_eV": 4.419, "highest_filled_state_shares": {"O": 0.96, "Si": 0.0, "Hf": 0.04, "Ga": 0.0}, "lowest_empty_state_shares": {"O": 0.54, "Si": 0.01, "Hf": 0.37, "Ga": 0.08}, "threshold_shift_V": -0.992, "largest_force_left_eV_per_angstrom": 0.085, "dopants": {"Ga": {"effective_coordination_number": 3.92, "oxygen_bond_angstrom": 1.838, "share_of_its_oxygens_on_Si": 0.2, "share_of_its_oxygens_on_Hf": 0.87}}, "Si_O_Si_bridges": 44, "oxygens_on_one_Si": 8, "O_O_bonds": 0}, "structure_from_the_learned_potentials": {"cell_angstrom": [10.5, 10.5, 28.0], "elements": "O O O O O O Si Si Si O O O Si O Si Si Si Si O O O O O Si O O O Si O O Si O O O Si O O O Si O O Si O O O O O Si Si O Si O O O O O Si O O Si O Si O Si Si Si O O Si O O O O Hf Hf O Hf Hf O O Hf O O O Hf O O O O O O O Hf O Hf O O O O O Hf Hf O O O Hf Hf Hf O Hf O Hf O O O Hf O Hf O O O O O Hf O O O O O Hf O O Hf O Hf O O O Hf O O Hf Hf O Ga O O O Ga O Ga O O Ga", "tags": "1100110000001101000110000111010110110110110000010000101110000101010101111222211212222121212221212122212221121111211212122121111222121111111122121111111111", "positions_angstrom": [[0.179, 4.218, 14.79], [3.272, 4.882, 10.62], [2.245, 6.961, 6.195], [9.739, 0.756, 5.408], [0.304, 1.126, 11.154], [7.406, 10.15, 10.065], [4.377, 3.445, 6.976], [8.325, 4.834, 6.756], [2.793, 5.748, 7.123], [3.972, 4.904, 6.344], [1.731, 2.239, 9.046], [9.006, 8.667, 5.736], [5.044, 10.132, 12.329], [4.064, 8.91, 12.67], [6.05, 4.673, 8.984], [7.77, 10.303, 11.643], [5.438, 9.182, 6.812], [8.047, 7.608, 6.533], [8.058, 1.578, 7.179], [1.897, 2.961, 11.567], [3.026, 7.407, 10.961], [2.16, 9.079, 7.945], [0.265, 2.458, 6.985], [9.608, 6.411, 8.767], [4.755, 3.789, 8.536], [7.288, 4.155, 10.002], [2.15, 7.625, 13.754], [0.238, 10.06, 11.432], [3.973, 8.956, 6.137], [8.597, 4.616, 12.297], [6.451, 1.424, 7.057], [7.712, 1.387, 12.035], [3.933, 3.925, 13.06], [10.213, 9.863, 7.615], [8.756, 4.466, 10.717], [9.991, 3.416, 10.299], [1.187, 9.284, 5.538], [5.404, 5.993, 9.768], [5.016, 3.76, 14.265], [9.506, 5.06, 7.869], [9.314, 5.952, 10.266], [2.747, 4.254, 12.007], [5.422, 9.258, 8.455], [1.712, 4.614, 7.595], [3.032, 2.526, 6.862], [6.487, 8.022, 6.406], [5.645, 2.652, 6.344], [3.779, 6.266, 9.976], [9.346, 2.083, 6.319], [3.34, 6.514, 8.436], [2.411, 8.58, 6.41], [6.914, 4.845, 7.603], [6.568, 9.536, 12.426], [8.411, 7.38, 8.142], [0.54, 9.333, 10.07], [9.254, 9.706, 11.991], [0.837, 2.489, 10.449], [0.404, 7.352, 8.539], [8.251, 6.157, 5.819], [1.647, 2.975, 7.617], [6.047, 0.08, 6.253], [2.662, 8.243, 12.336], [5.942, 1.275, 8.589], [7.436, 1.908, 13.556], [10.173, 9.781, 5.994], [5.896, 10.426, 9.484], [8.738, 3.546, 5.835], [4.891, 0.085, 10.754], [0.667, 8.96, 8.559], [6.363, 3.1, 13.62], [1.41, 9.425, 12.401], [4.612, 0.759, 13.385], [4.41, 2.794, 15.441], [2.079, 4.411, 21.06], [9.076, 4.404, 21.066], [0.328, 0.269, 20.768], [0.333, 6.994, 22.161], [7.543, 2.511, 18.515], [2.57, 9.696, 15.849], [7.331, 5.52, 20.781], [0.2, 2.071, 14.903], [7.331, 0.271, 20.775], [5.582, 5.85, 22.592], [0.312, 2.991, 20.577], [3.829, 1.741, 22.161], [0.282, 6.238, 17.734], [2.078, 0.601, 22.578], [1.739, 5.268, 12.71], [5.576, 3.039, 22.545], [9.0, 9.269, 18.914], [2.088, 8.294, 22.524], [3.847, 8.243, 20.572], [0.324, 1.742, 22.16], [3.321, 1.234, 17.429], [3.838, 6.996, 22.16], [2.841, 5.628, 15.895], [9.083, 8.291, 22.538], [7.692, 1.087, 17.083], [2.084, 5.854, 22.584], [2.071, 3.041, 22.527], [5.583, 9.656, 21.056], [9.42, 0.061, 17.357], [9.079, 0.596, 22.586], [3.832, 0.271, 20.766], [5.588, 8.292, 22.536], [7.125, 8.277, 18.33], [6.546, 5.452, 16.563], [5.582, 4.405, 21.068], [2.002, 9.724, 18.964], [3.697, 9.684, 17.802], [0.24, 1.981, 16.845], [3.91, 2.922, 18.335], [5.574, 0.596, 22.583], [5.497, 9.478, 18.832], [8.277, 5.6, 15.304], [7.327, 1.742, 22.168], [0.04, 7.184, 15.093], [9.078, 9.655, 21.059], [0.244, 8.96, 16.96], [9.086, 5.849, 22.59], [3.837, 2.992, 20.579], [9.405, 1.481, 18.859], [3.835, 5.518, 20.776], [0.925, 9.074, 15.01], [7.832, 9.148, 16.652], [8.002, 6.602, 17.651], [4.717, 4.729, 17.845], [9.07, 3.039, 22.543], [7.325, 2.989, 20.583], [2.081, 9.66, 21.052], [5.534, 7.157, 17.297], [0.329, 5.517, 20.775], [0.917, 7.941, 18.516], [5.622, 2.192, 18.847], [0.185, 3.082, 18.549], [9.073, 4.093, 18.944], [2.063, 3.813, 18.872], [7.172, 0.616, 14.411], [3.662, 0.955, 15.137], [2.839, 7.667, 17.909], [0.327, 8.242, 20.575], [7.335, 6.996, 22.167], [1.496, 5.812, 14.572], [7.337, 8.24, 20.578], [3.831, 6.271, 17.269], [5.482, 5.156, 14.916], [8.826, 2.593, 14.126], [4.979, 10.155, 16.155], [8.94, 4.487, 14.028], [10.097, 0.097, 15.115], [9.459, 6.473, 16.494], [1.925, 1.498, 14.321], [7.206, 3.739, 17.079], [6.723, 10.463, 15.98]]}, "structure_after_r2SCAN": {"cell_angstrom": [10.5, 10.5, 28.0], "elements": "O O O O O O Si Si Si O O O Si O Si Si Si Si O O O O O Si O O O Si O O Si O O O Si O O O Si O O Si O O O O O Si Si O Si O O O O O Si O O Si O Si O Si Si Si O O Si O O O O Hf Hf O Hf Hf O O Hf O O O Hf O O O O O O O Hf O Hf O O O O O Hf Hf O O O Hf Hf Hf O Hf O Hf O O O Hf O Hf O O O O O Hf O O O O O Hf O O Hf O Hf O O O Hf O O Hf Hf O Ga O O O Ga O Ga O O Ga", "tags": "1100110000001101000110000111010110110110110000010000101110000101010101111222211212222121212221212122212221121111211212122121111222121111111122121111111111", "positions_angstrom": [[0.328, 4.114, 14.72], [3.349, 4.833, 10.588], [2.245, 6.961, 6.195], [9.739, 0.756, 5.408], [0.357, 1.109, 11.231], [7.448, 10.102, 9.996], [4.377, 3.445, 6.976], [8.325, 4.834, 6.756], [2.793, 5.748, 7.123], [3.972, 4.904, 6.344], [1.731, 2.239, 9.046], [9.006, 8.667, 5.736], [5.13, 10.085, 12.302], [4.101, 8.904, 12.634], [6.05, 4.673, 8.984], [7.822, 10.22, 11.574], [5.438, 9.182, 6.812], [8.047, 7.608, 6.533], [8.058, 1.578, 7.179], [1.95, 2.933, 11.56], [3.064, 7.363, 10.949], [2.16, 9.079, 7.945], [0.265, 2.458, 6.985], [9.608, 6.411, 8.767], [4.755, 3.789, 8.536], [7.297, 4.14, 9.99], [2.28, 7.549, 13.747], [0.288, 10.029, 11.444], [3.973, 8.956, 6.137], [8.621, 4.567, 12.271], [6.451, 1.424, 7.057], [7.763, 1.308, 11.951], [4.101, 3.784, 12.971], [10.213, 9.863, 7.615], [8.773, 4.432, 10.693], [10.014, 3.376, 10.292], [1.187, 9.284, 5.538], [5.433, 6.006, 9.747], [5.143, 3.651, 14.223], [9.506, 5.06, 7.869], [9.337, 5.926, 10.262], [2.881, 4.175, 11.98], [5.422, 9.258, 8.455], [1.712, 4.614, 7.595], [3.032, 2.526, 6.862], [6.487, 8.022, 6.406], [5.645, 2.652, 6.344], [3.809, 6.239, 9.96], [9.346, 2.083, 6.319], [3.34, 6.514, 8.436], [2.411, 8.58, 6.41], [6.914, 4.845, 7.603], [6.63, 9.435, 12.35], [8.411, 7.38, 8.142], [0.632, 9.378, 10.057], [9.299, 9.628, 11.932], [0.865, 2.462, 10.464], [0.404, 7.352, 8.539], [8.251, 6.157, 5.819], [1.647, 2.975, 7.617], [6.047, 0.08, 6.253], [2.722, 8.188, 12.323], [5.942, 1.275, 8.589], [7.585, 1.793, 13.497], [10.173, 9.781, 5.994], [5.929, 10.417, 9.467], [8.738, 3.546, 5.835], [4.949, 0.082, 10.751], [0.667, 8.96, 8.559], [6.506, 2.966, 13.647], [1.431, 9.332, 12.416], [4.796, 0.702, 13.395], [4.507, 2.719, 15.415], [2.282, 4.259, 20.965], [9.279, 4.253, 20.971], [0.53, 0.117, 20.673], [0.536, 6.842, 22.066], [7.73, 2.39, 18.407], [2.728, 9.58, 15.783], [7.533, 5.368, 20.686], [0.366, 1.956, 14.796], [7.533, 0.119, 20.68], [5.785, 5.699, 22.497], [0.515, 2.839, 20.482], [4.032, 1.589, 22.066], [0.46, 6.129, 17.641], [2.28, 0.449, 22.483], [1.929, 5.215, 12.716], [5.779, 2.887, 22.45], [9.203, 9.128, 18.818], [2.29, 8.142, 22.429], [4.049, 8.091, 20.478], [0.527, 1.591, 22.065], [3.522, 1.083, 17.365], [4.04, 6.844, 22.066], [3.001, 5.469, 15.842], [9.286, 8.14, 22.443], [7.838, 0.941, 17.01], [2.286, 5.702, 22.489], [2.274, 2.889, 22.432], [5.786, 9.504, 20.962], [9.589, -0.052, 17.254], [9.282, 0.444, 22.491], [4.035, 0.119, 20.671], [5.79, 8.141, 22.441], [7.326, 8.15, 18.246], [6.711, 5.337, 16.473], [5.785, 4.253, 20.974], [2.204, 9.584, 18.874], [3.897, 9.508, 17.716], [0.43, 1.902, 16.727], [4.103, 2.8, 18.23], [5.777, 0.444, 22.489], [5.702, 9.342, 18.747], [8.432, 5.489, 15.232], [7.53, 1.59, 22.073], [0.171, 7.095, 15.047], [9.281, 9.503, 20.964], [0.427, 8.872, 16.883], [9.288, 5.697, 22.495], [4.04, 2.84, 20.485], [9.603, 1.349, 18.75], [4.037, 5.366, 20.681], [1.072, 8.985, 14.943], [8.015, 9.009, 16.564], [8.169, 6.456, 17.595], [4.929, 4.625, 17.788], [9.273, 2.887, 22.449], [7.528, 2.837, 20.488], [2.284, 9.508, 20.958], [5.702, 7.052, 17.199], [0.532, 5.365, 20.68], [1.079, 7.835, 18.423], [5.813, 2.1, 18.757], [0.387, 2.952, 18.454], [9.276, 3.956, 18.84], [2.267, 3.685, 18.787], [7.414, 0.467, 14.328], [3.806, 0.846, 15.132], [3.005, 7.528, 17.806], [0.53, 8.09, 20.48], [7.538, 6.844, 22.072], [1.629, 5.717, 14.567], [7.539, 8.088, 20.483], [4.017, 6.14, 17.184], [5.616, 5.061, 14.841], [9.0, 2.479, 13.993], [5.155, 10.011, 16.066], [9.087, 4.374, 13.961], [10.239, 0.002, 15.043], [9.614, 6.33, 16.432], [2.082, 1.339, 14.245], [7.376, 3.613, 16.972], [6.899, 10.309, 15.876]]}, "run_times": ["melt and quench of 2 cells with the learned potential PET-MAD, 64 runs (154 atoms): 1,950 to 4,652 s each on 4 vCPUs (AMD EPYC, Intel Xeon).", "r²SCAN relaxation, 128 runs (154 atoms): 86 to 663 s each on 16 vCPUs (AMD EPYC, Intel Xeon).", "HSE06 single point, 4 runs (154 atoms): 330 to 685 s each on 16 vCPUs (AMD EPYC, Intel Xeon)."]}